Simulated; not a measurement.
{"formula": "Sc6Ni2Si", "space_group": "Immm", "property": "relaxed structure and formation energy", "method": {"name": "r²SCAN", "program": "dft", "known_error": "On alloys and other crystals with few anions or none in our tests, it missed measured formation enthalpies by 0.05 eV per atom and volumes by 1.5% on average. Its competing phases and elements may have used any of our builds. Put on one zero, their energies agreed within 0.13 meV per atom in nine of ten, but about one magnetic run in fifty ended in another state."}, "notes": ["A learned potential took the relaxation's first steps, and DFT finished it. No distortion of lower symmetry was looked for, except any that an order of spins or orbitals brings, so the crystal may be unstable against one.", "The hull is built from a list of measured and predicted phases of these elements, in the same method. Most of those were relaxed by a learned potential and then loosely by DFT, which in a few left the potential's cell as it was.", "In our tests the cohesive energies of 22 transition metals missed by 0.4 eV per atom on average, and a compound carries its elements' errors in proportion.", "The states at the Fermi level are averaged over about 0.1 eV.", "A label such as Sc1 counts that element's sites, in the structure's order.", "The formation energy is relative to hcp Sc (ferromagnetic in r²SCAN, unlike the real metal; the moments lower that metal by about 40 meV per Sc atom), ferromagnetic fcc Ni and diamond Si.", "Our list of phases has no other structure of this formula, so none was compared."], "structure": {"cell": {"a": 8.644, "b": 8.71, "c": 9.239}, "sites": [["Sc", "8l", 0, 0.3012, 0.233], ["Sc", "8m", 0.1991, 0, 0.1723], ["Sc", "8n", 0.2868, 0.3182, 0], ["Ni", "4g", 0, 0.1531, 0], ["Ni", "4i", 0, 0, 0.3705], ["Si", "2b", 0, 0.5, 0.5], ["Si", "2d", 0.5, 0, 0.5]], "relaxed_in": "r²SCAN", "before_relaxation": {"source": "a calculated one from the Alexandria database", "space_group": "Immm", "cell": {"a": 8.678, "b": 8.708, "c": 9.259}, "sites": [["Sc", "8l", 0, 0.3027, 0.2369], ["Sc", "8m", 0.2003, 0, 0.1731], ["Sc", "8n", 0.2832, 0.318, 0], ["Ni", "4g", 0, 0.1551, 0], ["Ni", "4i", 0, 0, 0.3711], ["Si", "2b", 0, 0.5, 0.5], ["Si", "2d", 0.5, 0, 0.5]]}}, "values": {"formation_energy_eV_per_atom": -0.426, "energy_above_hull_meV_per_atom": 39, "cohesive_energy_eV_per_atom": 4.66, "band_gap_eV": 0.0, "states_at_fermi_level_per_eV_per_atom": 0.68, "unenhanced_sommerfeld_coefficient_mJ_per_K2_per_mol_of_atoms": 1.61, "density_g_per_cm3": 3.97, "volume_Å3_per_atom": 19.32, "magnetic_order": "none", "dimensions_of_bonding": 3, "is_polar": false, "nearest_neighbours_Å": {"Ni–Ni": 2.39, "Sc–Ni": 2.51, "Sc–Si": 2.76}, "neighbours": {"Sc1": "2 Ni at 2.51 and 2.91 Å, 2 Si at 2.76 and 3.01 Å and 9 Sc at 3.19 to 3.46 Å", "Sc2": "3 Ni (1 at 2.51 and 2 at 2.70 Å), 1 Si at 3.05 Å and 10 Sc at 3.18 to 3.44 Å", "Sc3": "3 Ni (2 at 2.71 and 1 at 2.87 Å), 2 Si at 2.94 and 3.33 Å and 10 Sc at 3.17 to 3.69 Å", "Ni1": "8 Sc (2 at 2.51, 4 at 2.70 and 2 at 2.87 Å), 1 Ni at 2.67 Å and 1 Si at 3.02 Å", "Ni2": "1 Ni at 2.39 Å and 8 Sc (2 at 2.51, 4 at 2.71 and 2 at 2.91 Å)", "Si1": "12 Sc (4 at 3.01, 4 at 3.05 and 4 at 3.33 Å) [icosahedron]", "Si2": "8 Sc (4 at 2.76 and 4 at 2.94 Å) and 2 Ni at 3.02 Å"}, "lowest_mixture_of_other_formulas": [{"formula": "Sc2Ni", "space_group": "Pnma", "share_of_atoms": 0.556, "formation_energy_eV_per_atom": -0.337, "structure_is_by_analogy": true}, {"formula": "Sc5Si3", "space_group": "P6_3/mcm", "share_of_atoms": 0.296, "formation_energy_eV_per_atom": -0.81, "structure_is_from": "the Materials Project"}, {"formula": "Sc3Ni", "space_group": "Pnma", "share_of_atoms": 0.148, "formation_energy_eV_per_atom": -0.257, "structure_is_by_analogy": true}], "energy_above_that_mixture_meV_per_atom": 39}, "notes_on_the_results": {"notes": ["The relaxed crystal is itself among the listed phases, one from Alexandria.", "No lower state came from starting with parallel or opposed spins."]}, "run_times": {"relaxation_and_ground_state": ["The learned potential PET-OMat, first guess at the structure, which DFT may not use (18 atoms): 12 s on 4 vCPUs (AMD EPYC).", "r²SCAN single point, 2 runs (18 atoms): 23 s (5×5×5 k-mesh, light settings) and 26 s (3×3×3 k-mesh, spin-polarised) on 4 vCPUs (AMD EPYC).", "r²SCAN single point, 9 runs (18 atoms): from 12 s to 37 s (both of those: 5×5×5 k-mesh, spin-polarised, light settings) on 16 vCPUs (AMD EPYC), summing to 3.0 min.", "r²SCAN relaxation (18 atoms, 108 k-points, 6 steps): 16 s on 16 vCPUs (AMD EPYC).", "r²SCAN single point with band energies (18 atoms, 5×5×5 k-mesh, bands at 153 k-points): 17 s on 16 vCPUs (AMD EPYC).", "Together these used 61 vCPU-minutes."]}}